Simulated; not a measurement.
{"step": "Co(acac)3* → Co(acac)2* + acac*", "abbreviations": {"acac": "acetylacetonate, C5H7O2"}, "face": "CoSi₂(111)", "about": "Part of a network of reactions for the thermal atomic layer deposition of CoSi2 on itself. The slab was cut from the crystal at rev-vdW-DF2's lattice (a = 5.349 Å), and is 10.7 Å thick, with its lowest 50% of atoms held and Si outermost. In rev-vdW-DF2 it had the lowest surface energy of 18 endings of 9 low-index faces that aren't polar, each in its smallest cell, at chemical potentials midway between those of the film's equilibria with its two neighbouring solids. In rev-vdW-DF2's tests of this slab with Cl, CO and an adatom, a finer k-mesh than the energies' moved an energy of adsorption by up to 0.02 eV (1.6%), a wider cell (where the site was the same) by 0.01 eV (1.2%), and more held layers by 0.09 eV (7.5%), where the percentages are of those energies' mean size.", "method": "Plane-wave PAW DFT in our DFT code. rev-vdW-DF2 made the structures and vibrations, from starts that learned potentials proposed, and r²SCAN+rVV10, optB88-vdW and RPBE are single points on those structures. optB88-vdW is close kin to rev-vdW-DF2, so their agreement shows little, and RPBE has no dispersion, so it binds large fragments too weakly. A star marks what is adsorbed. Each fragment is alone in its cell on a clean face, where a film that grows is crowded and rough. Energies are electronic, with no zero-point energy unless they say so. The slab is Co48Si96, with its lowest 72 atoms held, in a cell of 1.49 nm² by 32.5 Å, with a dipole correction. Its k-mesh is 2×2 shifted for structures and 3×3 shifted for energies, which are extrapolated from a Gaussian smearing of 0.2 eV. Each energy had a search for lower electronic states. rev-vdW-DF2's also tested for a magnet, and the other methods have spin only where it found one. Wavenumbers are with the slab held still, so by the reduced mass the stretch of a bond to one of its atoms is too low, by up to about half where that atom is much the lighter. Reactants and products are each at their lowest found, and apart, from runs that aren't among those timed here. For a metal complex that any cycle doses, a whole silane, H2, O2, O3 and N2O, that is only among the forms in which it lands from the gas. Free molecules and solids were relaxed in rev-vdW-DF2 too, in cells and meshes of their own, and each method has one cutoff for them and the slab. Atoms count as bonded within 1.22 times the sum of their covalent radii plus 0.1 Å, and hollows of different stacking aren't told apart.", "search": "The learned potential PET-MAD began 32 scans, and refined the lowest, which it also tried at 24 other places. Another learned potential climbed from 32 copies of the lowest tops. DFT tried 1 of the lowest paths, and a lower one may exist. Moves between sites and conformers are taken to be faster than the step. One calculator jumped between all these structures, which is the likely cause of any warning on its trajectory's energy.", "known_errors": ["Against 15 barriers of small molecules on Ru, Rh, Ir and NiAl, derived from measurements (three are those of functionals that match molecular beams, one of them RPBE), the mean absolute error was 0.41 eV (46% of the mean size) in rev-vdW-DF2, 0.50 (55%) in r²SCAN+rVV10, 0.35 (39%) in optB88-vdW and 0.16 (18%) in RPBE. On average rev-vdW-DF2 put the 7 from the gas 0.56 eV (77%) too low, the 5 splittings on the surface 0.29 eV (31%) too low and the 3 recombinations 0.28 eV (22%) too high. In rev-vdW-DF2, 29 differences between them of over 0.2 eV (0.87 on average) were 58% off, and 86% had the right sign. So rev-vdW-DF2 missed our pass mark (0.2 eV and 25%, with differences under 50% off and 85% right in sign). RPBE met it. Trends between faces are barely tested. No measured case had a halogen, a precursor or a large ligand, or was on Mo or a silicide.", "In all 26 whole reactions that were checked against tabulated enthalpies (of metal halides, carbonyls and RuO₄), all four methods put the way from the gaseous precursor to the film too far uphill, by a mean 1.6 to 1.9 eV a molecule (47% to 57% of the mean size). Their spread doesn't show this error, and how it's shared among the steps is unknown.", "A random 162 steps were searched again on PET-MAD alone, about three times as hard and from another seed. In rev-vdW-DF2 its top was over 0.1 eV lower (about 14% of a typical barrier) in 24, and that much higher in 11. Only 10 of the lower ones were converged saddles that lead to the products, and those were at most 0.5 eV lower.", "As a test of the program alone, VASP made r²SCAN+rVV10 single points on the same structures for 1099 steps of smaller fragments without spin. Its barriers differed from our DFT code's by a mean 0.004 eV (0.6% of their mean size), and by at most 0.03."], "outcome": "The top is a saddle that was converged on DFT's forces, with a negative curvature along its mode. DFT relaxations from its two sides gave the structures before and after it. Those could stop at 0.05 eV/Å, so either may be a shelf and no true minimum. It's the highest point of a path of several stages, not all of which DFT followed. The reactants are still whole on both sides of this saddle, so it only changes how they're bound. ", "top_above_the_reactants_eV": {"rev-vdW-DF2": 0.71, "r²SCAN+rVV10": 1.0, "optB88-vdW": 0.58, "RPBE": 0.05, "range": "0.95 eV, 162% of their mean size (0.42 eV without RPBE)"}, "top_above_the_free_molecule_eV": {"rev-vdW-DF2": -0.22, "r²SCAN+rVV10": -0.28, "optB88-vdW": -0.5, "RPBE": 1.59, "range": "2.09 eV, 323% of their mean size (0.28 eV without RPBE)", "signs": "differ, but only by RPBE's"}, "reaction_energy_eV": {"rev-vdW-DF2": -1.29, "r²SCAN+rVV10": -1.4, "optB88-vdW": -1.15, "RPBE": -0.68, "range": "0.72 eV, 64% of their mean size (0.25 eV without RPBE)", "signs": "agree"}, "rates": {"about": "By transition-state theory, at kT/h over the highest in free energy of the top and the two sides, with no tunnelling, diffusion or count of equivalent paths. Where two fragments meet, a constant is per site, and is to be multiplied by both coverages. The adsorbate's atoms vibrate harmonically on a rigid slab, with imaginary modes and those under 50 cm⁻¹ raised to that, which understates the entropy of what is loosely bound.", "°C": [200, 300, 400], "forward": {"rev-vdW-DF2_zero_point_change_to_the_top_eV": 0.01, "rev-vdW-DF2_prefactor_over_the_top_at_300_°C_per_s": "8.2e+13", "log10_rate_constant_per_s": {"rev-vdW-DF2": [6.2, 7.6, 8.6], "r²SCAN+rVV10": [3.2, 5.1, 6.4], "optB88-vdW": [7.6, 8.8, 9.6], "RPBE": [13.0, 13.1, 13.1], "range": [9.8, 8.0, 6.7], "range_without_RPBE": [4.4, 3.7, 3.2]}}, "backward": {"rev-vdW-DF2_zero_point_change_to_the_top_eV": 0.1, "rev-vdW-DF2_prefactor_over_the_top_at_300_°C_per_s": "1.3e+14", "log10_rate_constant_per_s": {"rev-vdW-DF2": [-8.2, -4.3, -1.5], "r²SCAN+rVV10": [-12.4, -7.8, -4.5], "optB88-vdW": [-5.4, -2.0, 0.4], "RPBE": [5.0, 6.5, 7.5], "range": [17.4, 14.3, 12.0], "range_without_RPBE": [7.0, 5.8, 4.9]}}, "from_the_gas": {"about": "Of an ideal gas that is trapped at every collision, and then either leaves or takes this step, on 15 sites a nm².", "collisions_per_site_and_s_at_10_Pa": [4300.0, 3900.0, 3600.0], "log10_chance_per_collision": {"rev-vdW-DF2": [-5.2, -5.5, -5.6], "r²SCAN+rVV10": [-4.6, -5.0, -5.2], "optB88-vdW": [-2.2, -3.0, -3.6], "RPBE": [-24.6, -21.7, -19.5], "range": [22.4, 18.7, 15.9], "range_without_RPBE": [3.0, 2.5, 2.0]}}}, "in_rev-vdW-DF2": {"apart": {"Co(acac)3*": "C to 1 Si; C to 1 Co; O to 1 Si", "Co(acac)2*": "Co to 1 Si; C to 1 Si (×2); O to 1 Co and 1 Si", "acac*": "O to 1 Si (×2)"}, "along_the_path": {"before": {"eV_against_the_top_on_the_structures_mesh": -0.45, "parting_Co1–O43_Å": 1.89, "bonded": "no bond to the slab"}, "top": {"eV_against_the_top_on_the_structures_mesh": 0.0, "parting_Co1–O43_Å": 1.91, "bonded": "O to 1 Si"}, "after": {"eV_against_the_top_on_the_structures_mesh": -0.03, "parting_Co1–O43_Å": 1.92, "bonded": "O to 1 Si"}}, "at_the_top": {"bonds_to_the_slab_Å": {"O35–Si(s)": [2.21]}, "own_bonds_Å": {"C2–C6": 1.5, "Co1–O7": 1.91, "C6–O7": 1.28, "C6–C8": 1.41, "C8–C10": 1.39, "C10–C11": 1.51, "Co1–O15": 1.87, "C10–O15": 1.28, "C16–C20": 1.5, "Co1–O21": 1.87, "C20–O21": 1.28, "C20–C22": 1.4, "C22–C24": 1.4, "C24–C25": 1.51, "Co1–O29": 1.9, "C24–O29": 1.28, "C30–C34": 1.5, "Co1–O35": 2.03, "C34–O35": 1.33, "C34–C36": 1.38, "C36–C38": 1.42, "C38–C39": 1.5, "Co1–O43": 1.91, "C38–O43": 1.27}, "bader_charge_e": -0.11, "bader_charges_e": {"Co1": 1.42, "C2": -0.0, "C6": 0.75, "O7": -1.05, "C8": -0.04, "C10": 0.73, "C11": 0.03, "O15": -1.04, "C16": 0.01, "C20": 0.75, "O21": -1.05, "C22": -0.05, "C24": 0.74, "C25": 0.02, "O29": -1.06, "C30": 0.01, "C34": 0.64, "O35": -1.14, "C36": -0.04, "C38": 0.79, "C39": 0.01, "O43": -1.05}, "work_function_eV": {"clean": 5.15, "with_it": 3.9}, "largest_move_of_a_slab_atom_Å": 0.2, "wavenumbers_cm-1": "39i 15i 25 30 36 44 51 65 67 70 76 82 91 93 102 138 151 157 167 175 179 187 201 207 219 230 236 252 263 267 270 292 305 358 367 371 404 424 432 441 451 456 518 541 542 574 618 619 645 652 653 667 678 686 737 760 764 895 908 934 935 938 946 976 994 995 996 1003 1008 1009 1011 1013 1015 1016 1018 1148 1182 1188 1241 1262 1267 1323 1329 1333 1341 1345 1346 1351 1390 1392 1399 1403 1408 1410 1412 1419 1421 1422 1423 1426 1447 1451 1487 1511 1515 1541 1542 1549 2922 2924 2932 2935 2956 2957 2988 2992 2998 3006 3010 3014 3038 3040 3043 3049 3052 3054 3087 3114 3119", "structure_Å": "Co1 0.00 0.00 3.94; C2 0.15 4.05 2.87; H3 -0.87 4.10 2.45; H4 0.33 4.93 3.49; H5 0.84 4.06 2.01; C6 0.32 2.78 3.65; O7 0.05 1.69 3.03; C8 0.75 2.90 4.98; H9 0.98 3.90 5.34; C10 0.89 1.83 5.86; C11 1.39 2.05 7.27; H12 0.67 1.65 7.99; H13 2.33 1.50 7.41; H14 1.56 3.12 7.48; O15 0.61 0.62 5.60; C16 3.93 -1.13 3.28; H17 3.95 -1.53 2.25; H18 4.61 -1.74 3.89; H19 4.29 -0.09 3.23; C20 2.52 -1.18 3.80; O21 1.77 -0.23 3.39; C22 2.13 -2.22 4.66; H23 2.88 -2.95 4.94; C24 0.83 -2.38 5.16; C25 0.53 -3.54 6.08; H26 1.43 -4.13 6.30; H27 0.10 -3.15 7.02; H28 -0.23 -4.19 5.63; O29 -0.17 -1.62 4.92; C30 -1.55 -3.38 2.79; H31 -2.43 -3.88 2.34; H32 -1.49 -3.70 3.84; H33 -0.65 -3.70 2.26; C34 -1.68 -1.89 2.80; O35 -0.63 -1.17 2.40; C36 -2.81 -1.30 3.33; H37 -3.72 -1.91 3.40; C38 -2.83 -0.03 3.95; C39 -4.13 0.68 4.20; H40 -4.09 1.24 5.14; H41 -4.97 -0.02 4.20; H42 -4.29 1.40 3.38; O43 -1.78 0.55 4.38; Si(s) -0.48 -1.22 0.20"}}, "notes": ["Co(acac)3* is taken as it lands from the gas, with no full bond from its Co to the slab. A form with one may be much lower, and may be the one in which it lands on another face.", "Whatever has over nine atoms other than H is in a wider cell than the rest. Each energy is taken against its own cell's clean slab.", "In RPBE the reactant lies above the free molecule at this structure, so that method's rates here mean little."], "run_times": ["a search for a fragment's poses with the learned potential PET-MAD (187 atoms): 3,023 s on 16 vCPUs (AMD EPYC).", "a search for a step's saddles with the learned potential PET-MAD, 2 runs (187 atoms): 2,951 to 8,340 s each on 16 vCPUs (AMD EPYC).", "rev-vdW-DF2 search for a saddle and its ends in our DFT code, with the learned potential PET-MAD choosing the steps (187 atoms): 1,975 s on 16 vCPUs (AMD EPYC).", "rev-vdW-DF2 relaxation of a slab in our DFT code (144 atoms): 66 s on 16 vCPUs (AMD EPYC).", "rev-vdW-DF2 single point on a slab in our DFT code, with a search for lower electronic states, 2 runs (144 atoms): 60 to 1,270 s each on 16 vCPUs (AMD EPYC).", "r²SCAN+rVV10 single point on a slab in our DFT code, with a search for lower electronic states, 2 runs (144 to 187 atoms): 393 to 485 s each on 16 vCPUs (AMD EPYC).", "optB88-vdW single point on a slab in our DFT code, with a search for lower electronic states, 2 runs (144 to 187 atoms): 110 to 122 s each on 16 vCPUs (AMD EPYC).", "RPBE single point on a slab in our DFT code, with a search for lower electronic states, 2 runs (144 to 187 atoms): 78 to 95 s each on 16 vCPUs (AMD EPYC).", "searches for saddles and their ends with a learned potential, and not DFT (187 atoms): 8 s on one shared H100.", "a run of our DFT code that needed more memory (187 atoms): 1,053 s on 16 vCPUs (AMD EPYC).", "rev-vdW-DF2 single point on a slab in our DFT code, with a search for lower electronic states (187 atoms): 379 s on 32 vCPUs (AMD EPYC).", "rev-vdW-DF2 force constants of an adsorbate by finite differences in our DFT code, 8 runs (187 atoms): 932 to 2,034 s each on 16 vCPUs (AMD EPYC)."]}